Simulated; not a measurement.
{"formula": "SbBO3", "space_group": "P-1", "property": "refractive index and optical absorption", "method": {"name": "r²SCAN+rVV10 by independent particles, moved to HSE06's gap, without excitons, local fields, phonons or spin–orbit coupling", "program": "dft", "known_error": "In our tests on 54 crystals with direct gaps over 1.2 eV, it missed the refractive index measured below the gap by 3% on average, while Abbe numbers were about a quarter too high, and absorption near the edge was often only half the measured."}, "notes": ["Local fields would lower the index and the absorption most for light polarised perpendicular to its layers. In our tests on four layered semiconductors, that index less the one within the layers was 0.2 to 0.6 too high, so a large birefringence may be half the real one, and a small one many times too small or of the wrong sign. If p, d or f levels of Sb form a band edge, spin–orbit coupling mixes them, which can shrink the spread between polarisations.", "The onsets share the error of HSE06's gap. In our tests on 31 oxides and halides of Zn, Cd, Ga, In, Ge, Sn or Sb, HSE06's gap was nearly always narrower than the measured one, by 0.55 eV on average.", "Coordinates of k are in the reciprocal axes of the conventional cell.", "The remaining notes are on the crystal's structure and ground state.", "The gap in r²SCAN+rVV10 is typically 20 to 30% too narrow, by our tests."], "caution": "The crystal's structure or ground state is in some doubt; see the notes after the results.", "structure": {"cell": {"a": 4.61, "b": 4.759, "c": 6.175, "alpha": 78.75, "beta": 77.83, "gamma": 85.78}, "sites": [["Sb", "2i", 0.1022, 0.2489, 0.2445], ["B", "2i", 0.4905, 0.2547, 0.788], ["O", "2i", 0.2353, 0.3738, 0.9069], ["O", "2i", 0.2718, 0.5789, 0.3206], ["O", "2i", 0.4984, 0.9716, 0.7763]], "relaxed_in": "r²SCAN+rVV10", "starting_structure": "a calculated one from the Alexandria database"}, "values": {"refractive_index_at_long_wavelengths": 1.96, "electronic_permittivity": 3.83, "refractive_index_at_589_nm": 2.01, "refractive_index_at_589_nm_by_polarisation": {"at 35° from a": 1.91, "at 41° from c": 2.02, "at 41° from b": 2.09}, "birefringence_at_long_wavelengths": 0.151, "birefringence_at_589_nm": 0.179, "abbe_number": 26, "onset_of_direct_absorption_at_1_per_μm_eV": 4.24, "onset_above_band_gap_eV": 0.28, "onset_of_direct_absorption_at_10_per_μm_eV": 4.61, "direct_absorption_at_589_nm_per_μm": 0, "efficiency_of_an_ideal_solar_cell_0.5_μm_thick_by_direct_absorption_percent": 0.0}, "ground_state": {"method": "r²SCAN+rVV10", "program": "dft", "energy_above_hull_meV_per_atom": 54, "magnetic_order": "none"}, "notes_on_the_results": {"notes": ["Every transition is moved up by 0.77 eV, which makes the least direct gap 4.23 eV, as in HSE06. The band gap in HSE06 is 3.96 eV, and without phonons nothing is absorbed between the two.", "The transition across r²SCAN+rVV10's least direct gap, at the zone-boundary point k = (0.5, 0, 0), is allowed: its Kane energy 2|p|²/m is 2.33 eV, as a mean over polarisations.", "Some polarisation reaches 1 per μm at 4.23 eV, and at 4.88 eV all of them do, a spread of 0.65 eV. The first polarisation lies at 41° from c and the last at 27° from b, 86° apart.", "Up to 11 eV, the mean ε₂, smoothed by 0.1 eV, has peaks of 4.6 at 6.7 eV and 5.1 at 8.3 eV.", "The remaining notes are on the crystal's structure and ground state.", "Started from a learned potential's guess instead, DFT relaxes the crystal into another form, with space group P-1 and 13.53 Å³ per atom, which is 4 meV per atom lower.", "Another structure of this formula, one built by analogy with a form of BiBO₃, in space group P2_1/c, lies 20 meV per atom below the crystal."]}, "run_times": {"this_property": ["HSE06 single point with band energies (10 atoms, 48 k-points, bands at 5 k-points): 11 s on 16 vCPUs (Intel Xeon).", "r²SCAN+rVV10 single point with independent-particle optics (10 atoms, 144 k-points, 36-point k-mesh for the optics, 66 bands, k·p interpolation between the k-points): 27 s on 4 vCPUs (AMD EPYC).", "r²SCAN+rVV10 single point with independent-particle optics (10 atoms, 144 k-points, 1 k-point for the optics, 16 empty bands): 23 s on 4 vCPUs (AMD EPYC).", "Together these used 6.3 vCPU-minutes."]}}